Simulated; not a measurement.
{"fragment": "SiH3SiH", "formula": "Si2H4", "face": "CoSi₂(111)", "about": "Part of a network of reactions for the thermal atomic layer deposition of CoSi2 on itself. The slab was cut from the crystal at rev-vdW-DF2's lattice (a = 5.349 Å), and is 10.7 Å thick, with its lowest 50% of atoms held and Si outermost. In rev-vdW-DF2 it had the lowest surface energy of 18 endings of 9 low-index faces that aren't polar, each in its smallest cell, at chemical potentials midway between those of the film's equilibria with its two neighbouring solids. In rev-vdW-DF2's tests of this slab with Cl, CO and an adatom, a finer k-mesh than the energies' moved an energy of adsorption by up to 0.02 eV (1.6%), a wider cell (where the site was the same) by 0.01 eV (1.2%), and more held layers by 0.09 eV (7.5%), where the percentages are of those energies' mean size.", "method": "Plane-wave PAW DFT. rev-vdW-DF2 made the structures and vibrations, from starts that learned potentials proposed, and r²SCAN+rVV10, optB88-vdW and RPBE are single points on those structures. optB88-vdW is close kin to rev-vdW-DF2, so their agreement shows little, and RPBE has no dispersion, so it binds large fragments too weakly. A star marks what is adsorbed. Each fragment is alone in its cell on a clean face, where a film that grows is crowded and rough. Energies are electronic, with no zero-point energy unless they say so. The slab is Co36Si72, with its lowest 54 atoms held, in a cell of 1.12 nm² by 27.5 Å, with a dipole correction. Its k-mesh is 2×2 shifted for structures and 3×3 shifted for energies, which are extrapolated from a Gaussian smearing of 0.2 eV. Each energy had a search for lower electronic states. rev-vdW-DF2's also tested for a magnet, and the other methods have spin only where it found one. Free molecules and solids were relaxed in rev-vdW-DF2 too, in cells and meshes of their own, and each method has one cutoff for them and the slab. Atoms count as bonded within 1.22 times the sum of their covalent radii plus 0.1 Å, and hollows of different stacking aren't told apart. Wavenumbers are with the slab held still, so by the reduced mass the stretch of a bond to one of its atoms is too low, by up to about half where that atom is much the lighter.", "search": "The learned potential PET-MAD relaxed 40 starts, which were made by docking it at random sites. It then tried 16 changes to the lowest. Another learned potential relaxed 96 more starts. DFT relaxed 5 of the proposed structures.", "known_errors": ["Against 9 binding energies of H, O and small molecules on Ru, Rh and Ir, derived from measurements, the mean absolute error was 0.33 eV (29% of the mean size) in rev-vdW-DF2, 0.49 (43%) in r²SCAN+rVV10, 0.33 (29%) in optB88-vdW and 0.29 (25%) in RPBE. In rev-vdW-DF2, all of them were too strong. RPBE's error is mostly that of NH₃ and two alkanes, which it binds too weakly or not at all. In rev-vdW-DF2, 7 differences between them of over 0.2 eV (0.61 on average) were 25% off, and 100% had the right sign. So rev-vdW-DF2 missed our pass mark (0.2 eV and 25%, with differences under 50% off and 85% right in sign). Trends between faces are barely tested. No measured case had a halogen, a precursor or a large ligand, or was on Mo or a compound.", "A random 75 early fragments were searched again, about three times as hard and from another seed. In rev-vdW-DF2 that found a state over 0.1 eV lower (3% of a mean formation energy) in 6 of them, by at most 0.8 eV. The larger ones among them had had about 50 to 65 starts on PET-MAD, where later ones have 112."], "first_starts_that_became_something_else_on_PET-MAD": {"SiH2SiH* + H*": 5, "SiH3* + SiH*": 2}, "formation_energy_eV": {"reaction": "2 SiH4(g) → SiH3SiH* + 2 H2(g)", "rev-vdW-DF2": -0.91, "r²SCAN+rVV10": -1.07, "optB88-vdW": -0.81, "RPBE": -0.35, "range": "0.72 eV, 92% of their mean size (0.26 eV without RPBE)", "signs": "agree"}, "in_rev-vdW-DF2": {"bonded": "Si to 1 Co and 2 Si", "bonds_to_the_slab_Å": {"Si1–Co(s)": [2.3], "Si1–Si(s)": [2.37, 2.78]}, "own_bonds_Å": {"Si1–H2": 1.5, "Si1–Si3": 2.35, "Si3–H4": 1.49, "Si3–H5": 1.49, "Si3–H6": 1.5}, "bader_charge_e": 0.15, "bader_charges_e": {"Si1": 0.66, "H2": -0.62, "Si3": 2.03, "H4": -0.64, "H5": -0.64, "H6": -0.64}, "work_function_eV": {"clean": 5.15, "with_it": 4.91}, "d_band_centre_of_the_bonded_atoms_when_clean_eV": -1.26, "largest_move_of_a_slab_atom_Å": 0.1, "wavenumbers_cm-1": "36 60 97 120 177 254 444 460 473 479 696 831 898 906 2074 2139 2153 2161", "structure_Å": "Si1 0.00 0.00 1.61; H2 -1.37 0.25 2.19; Si3 1.54 -0.44 3.33; H4 1.11 0.23 4.59; H5 2.89 0.06 2.92; H6 1.62 -1.92 3.56; Co(s) 0.32 -0.55 -0.60; Si(s) -1.59 -1.63 0.02; Si(s) 0.35 1.76 0.06"}, "run_times": ["a search for a fragment's poses with the learned potential PET-MAD (114 atoms): 399 s on 16 vCPUs (AMD EPYC).", "relaxations with a learned potential, and not DFT (114 atoms): 9 s on one shared H100.", "rev-vdW-DF2 relaxation of a slab, 6 runs (108 to 114 atoms): 32 to 282 s each on 16 vCPUs (AMD EPYC).", "rev-vdW-DF2 single point on a slab, with a search for lower electronic states, 3 runs (108 to 114 atoms): 19 to 377 s each on 16 vCPUs (AMD EPYC).", "r²SCAN+rVV10 single point on a slab, with a search for lower electronic states, 2 runs (108 to 114 atoms): 115 to 241 s each on 16 vCPUs (AMD EPYC).", "optB88-vdW single point on a slab, with a search for lower electronic states, 2 runs (108 to 114 atoms): 45 to 88 s each on 16 vCPUs (AMD EPYC).", "RPBE single point on a slab, with a search for lower electronic states, 2 runs (108 to 114 atoms): 34 to 60 s each on 16 vCPUs (AMD EPYC).", "rev-vdW-DF2 force constants of an adsorbate by finite differences in the DFT code (114 atoms): 719 s on 16 vCPUs (AMD EPYC)."]}